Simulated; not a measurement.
{"formula": "HfH2Se", "space_group": "R3m", "property": "band gap under pressure", "method": {"name": "r²SCAN, from cells of slightly less and more volume with the shape and atoms relaxed, at 0 K", "program": "dft", "known_error": "In our tests of r²SCAN on nine mostly stiff crystals without moments, the gap's dE/d ln V was on average 1.0 eV from the measured one and its dE/dP 7 meV per GPa, though a soft crystal's error per GPa can be many times that."}, "notes": ["The slopes leave out spin–orbit coupling, which can change them.", "The remaining notes are on the crystal's structure and ground state.", "With spin–orbit coupling a gap in r²SCAN is usually too narrow, so it needn't be nearer the real one than the gap without."], "values": {"gap_slope_with_pressure_meV_per_GPa": -11.3, "gap_slope_with_log_volume_eV": 1.29, "least_direct_gap_slope_with_log_volume_eV": 1.08, "hydrostatic_bulk_modulus_GPa": 114}, "structure": {"cell": {"a": 3.474, "c": 13.732}, "sites": [["Hf", "3a", 0, 0, 0], ["H", "3a", 0, 0, 0.3126], ["H", "3a", 0, 0, 0.6118], ["Se", "3a", 0, 0, 0.7974]], "relaxed_in": "r²SCAN", "starting_structure": "a calculated one from the Open Quantum Materials Database"}, "ground_state": {"method": "r²SCAN", "program": "dft", "energy_above_hull_meV_per_atom": 0, "band_gap_eV": 0.82, "band_gap_with_spin_orbit_eV": 0.69, "magnetic_order": "none"}, "notes_on_the_results": {"notes": ["With 2% less and more volume (steps of 0.02 in ln V), and the shape and atoms relaxed, the pressure changes by +2.37 and −2.17 GPa, which is a bulk modulus of 114 GPa. Each 1% of volume changes a by 0.31% and c by 0.38%.", "The r²SCAN gap changes by −27 meV when squeezed and by +24 meV when stretched, so dE/d ln V is 1.29 eV and dE/dP is −11.3 meV per GPa.", "The least direct gap changes by −22 meV when squeezed and by +21 meV when stretched, so its dE/d ln V is 1.08 eV and its dE/dP is −9.5 meV per GPa.", "The remaining notes are on the crystal's structure and ground state.", "At its size, the gap in r²SCAN is typically 20 to 40% too narrow, by our tests, and can be under half the real one."]}, "run_times": {"this_property": ["r²SCAN relaxation in a fixed cell, 5 runs (4 atoms, 864 k-points): from 15 s (2 steps) to 19 s (4 steps) on 4 vCPUs (Intel Xeon), summing to 86 s.", "r²SCAN single point with band energies, 3 runs (4 atoms, 500 k-points, bands at 71 k-points): 9 s each on 4 vCPUs (Intel Xeon), summing to 27 s.", "Together these used 7.5 vCPU-minutes."]}}